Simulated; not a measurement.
{"title": "CH₃* → CH₃(g), at a surface N atom on otherwise H-covered GaN(000-1)", "sort": "desorption of a radical", "process": "epitaxy on GaN from the vapour, or its doping, pretreatment or contamination", "equation": "CH₃* → CH₃(g)", "surface": "H-covered GaN(000-1): the face that ends in N. Three top atoms in four bear H, except at the reacting site. The site is two neighbouring top atoms (N and N), of which the first bears CH₃ and the second H. The step takes place at the first of those two atoms. In the equation, * marks a group on the surface.", "series": [{"series": "desorption of a radical, as the face changes (reaction: CH₃* → CH₃(g); crystal: GaN; cover of the other sites: H; other atom's group: H)", "what_changes": "the face", "here": "(000-1), at a surface N atom, with one top atom in four uncovered"}, {"series": "desorption of a radical, as the crystal changes (reaction: CH₃* → CH₃(g); face: (000-1); cover of the other sites: H; other atom's group: H)", "what_changes": "the crystal", "here": "GaN, at a surface N atom, with one top atom in four uncovered"}, {"series": "desorption of a radical, as the reaction changes (crystal: GaN; face: (000-1); cover of the other sites: H; other atom's group: H; at a surface N atom, with one top atom in four uncovered)", "what_changes": "the reaction", "here": "CH₃* → CH₃(g)"}], "method": {"slab": "The slab has 8 atomic layers, and was built at the bulk's r²SCAN+rVV10 lattice constants. Its lowest two layers are held, as is the underside's ending of H on three dangling bonds in four and NH₃ on the fourth. The top's reconstruction and cover were chosen, and weren't tested against others. For this record DFT relaxed all but the 45 held atoms of the slab's 129 (Ga₄₈CH₂₉N₅₁), in a periodic cell of 11.01 by 11.01 Å at 120° (1.05 nm²) that is 25 Å high.", "dft": "Plane-wave PAW DFT in our DFT code, with a cutoff of 510 eV (around which the plane waves fade out), a 2×2 mesh of k-points shifted from Γ by 0.5 and 0.5 of a step, Gaussian smearing of 0.02 eV and a dipole correction. Each gas is one molecule in a box, at the same cutoff. Structures were converged on r²SCAN+rVV10's own forces, to 0.03 eV/Å unless a doubt says otherwise, by our optimiser, in which a learned potential only chooses the next point. Each energy is then a single point with a search for lower electronic states, magnetic ones included. The values in HSE06-D3(BJ), rev-vdW-DF2, RPBE and ωB97M-V are such single points on r²SCAN+rVV10's structures, and not those methods' own minima or saddles. RPBE has no dispersion term, so can put a state that dispersion binds, as it does a large adsorbed molecule, far too high.", "search": "Where a state's sites or forms were searched, that was done with the potential PET-MAD (PET-MAD-S 1.6, learned from r²SCAN without spin), with D3(BJ) added. DFT relaxed the lowest few, and its lowest is given, passing over any that were seen to have split or swapped atoms. A lower form may exist."}, "known_errors": ["Too few measurements were found to check this sort of step. Against the measured barrier to methyl's desorption from GaAs(001), whose face and coverage needn't be ours, r²SCAN+rVV10 was 0.37 eV too low (19% of its size). On the same structures the error was 0.26 eV (13%) in HSE06-D3(BJ), 0.36 eV (18%) in rev-vdW-DF2, 0.74 eV (38%) in RPBE.", "On our structures, mostly of non-metals, VASP's single points repeated 133 of r²SCAN+rVV10's barriers to 0.008 eV on average (1% of their mean size), and 159 reaction energies to 0.012 eV (1%). A finer k-mesh moved such values by under 0.01 eV on average (under 1%), and by 0.17 eV at most.", "Energies are electronic ones, extrapolated to no smearing, with no zero-point, thermal or entropy terms and no spin–orbit coupling. They hold for this slab and coverage, and the slab's size wasn't varied for this case."], "values": [{"quantity": "desorption energy", "definition": "The energy that it takes to break the N–C bond and carry the radical to the gas, with the surface relaxed before and after. No path between the two was calculated.", "eV": {"r²SCAN+rVV10": 3.64, "HSE06-D3(BJ)": 3.95, "rev-vdW-DF2": 3.86, "RPBE": 3.25}, "agreement": "The slab's 3 methods with dispersion agree on the sign, and span 0.31 eV, or 9% of r²SCAN+rVV10's value. RPBE, without dispersion, has the same sign as r²SCAN+rVV10."}], "states": {"about": "All of these are r²SCAN+rVV10's, unless a key names another method. An atom's number is its place in the cell, and a bonded neighbour is any atom within about 1.3 times the sum of the covalent radii, which at a saddle can be a mere contact. Atoms' moments are Hirshfeld's. A slab's gap and edges are those of the whole thin slab at its k-points, surface states and underside included, so they aren't the material's own. Those points omit Γ, so they can overstate even the slab's gap, and serve only to compare states. Where a molecule has no bound empty level, its LUMO is a state of its box. The dipole is the whole cell's, and is positive where its positive end is on top.", "each": [{"state": "the surface before", "formula": "Ga₄₈CH₂₉N₅₁", "forms_relaxed_by_dft": 2, "bonded_neighbours_Å": {"N5": "C126 1.48, Ga18 1.95, Ga15 1.97, Ga19 1.97", "C126": "H129 1.10, H127 1.10, H128 1.10, N5 1.48"}, "bader_charges_e": {"N5": -1.42, "C126": 0.33}, "gap_eV": {"r²SCAN+rVV10": 3.14, "HSE06-D3(BJ)": 3.9}, "band_edges_from_the_vacuum_eV": {"r²SCAN+rVV10": {"highest_filled": -4.48, "lowest_empty": -1.34}, "HSE06-D3(BJ)": {"highest_filled": -4.98, "lowest_empty": -1.08}}, "dipole_e_Å": 0.11, "positions_Å": "N5 1.83 3.18 16.69; Ga15 0.96 1.53 16.05; Ga18 3.66 3.18 16.01; Ga19 0.96 4.82 16.05; C126 1.84 3.17 18.17; H127 2.35 4.06 18.57; H128 0.82 3.19 18.57; H129 2.32 2.27 18.56"}, {"state": "the surface after", "formula": "Ga₄₈N₅₁H₂₆", "forms_relaxed_by_dft": 2, "bonded_neighbours_Å": {"N5": "Ga18 1.91, Ga15 1.92, Ga19 1.93"}, "bader_charges_e": {"N5": -1.24}, "moments_muB": {"cell": 1.0, "N5": 0.73}, "gap_eV": {"r²SCAN+rVV10": 0.77, "HSE06-D3(BJ)": 1.7}, "band_edges_from_the_vacuum_eV": {"r²SCAN+rVV10": {"highest_filled": -4.59, "lowest_empty": -3.82}, "HSE06-D3(BJ)": {"highest_filled": -5.07, "lowest_empty": -3.37}}, "dipole_e_Å": 0.03, "positions_Å": "N5 1.82 3.18 16.44; Ga15 0.95 1.51 16.07; Ga18 3.68 3.18 16.00; Ga19 0.94 4.85 16.07"}, {"state": "CH₃ in the gas", "formula": "CH₃", "bonded_neighbours_Å": {"C1": "H4 1.08, H3 1.08, H2 1.08"}, "bader_charges_e": {"C1": -0.1}, "moments_muB": {"molecule": 1.0, "C1": 0.82}, "homo_lumo_gap_eV": {"r²SCAN+rVV10": 3.84, "HSE06-D3(BJ)": 4.4}}]}, "run_times": ["relaxations with the learned potential PET-MAD and D3(BJ), 2 runs (125 to 129 atoms): 19 to 20 s each on 8 vCPUs (AMD EPYC).", "r²SCAN+rVV10 relaxation in our DFT code, with the learned potential PET-MAD choosing the steps, 4 runs (125 to 129 atoms): 57 to 445 s each on 16 vCPUs (AMD EPYC, Intel Xeon).", "r²SCAN+rVV10 single point in our DFT code, with a search for lower electronic states, 4 runs (125 to 129 atoms): 179 to 341 s each on 16 vCPUs (AMD EPYC, Intel Xeon).", "rev-vdW-DF2 single point in our DFT code, with a search for lower electronic states, 2 runs (125 to 129 atoms): 220 to 224 s each on 16 vCPUs (Intel Xeon).", "RPBE single point in our DFT code, with a search for lower electronic states, 2 runs (125 to 129 atoms): 109 to 163 s each on 16 vCPUs (AMD EPYC, Intel Xeon).", "HSE06-D3(BJ) single point in our DFT code, with a search for lower electronic states (129 atoms): 708 s on 16 vCPUs (Intel Xeon).", "ωB97M-V single point in our DFT code, with a search for lower electronic states (129 atoms): 4,448 s on 16 vCPUs (Intel Xeon).", "HSE06-D3(BJ) single point in our DFT code, with a search for lower electronic states (125 atoms): 590 s on 32 vCPUs (AMD EPYC 9755).", "r²SCAN+rVV10 relaxation of a molecule in our DFT code, with the learned potential PET-MAD choosing the steps (4 atoms): 38 s on 8 vCPUs (AMD EPYC).", "r²SCAN+rVV10 single point of a molecule in our DFT code, with a search for lower electronic states (4 atoms): 19 s on 8 vCPUs (AMD EPYC).", "rev-vdW-DF2 single point of a molecule in our DFT code, with a search for lower electronic states (4 atoms): 12 s on 8 vCPUs (AMD EPYC).", "RPBE single point of a molecule in our DFT code, with a search for lower electronic states (4 atoms): 8 s on 8 vCPUs (AMD EPYC).", "HSE06-D3(BJ) single point of a molecule in our DFT code, with a search for lower electronic states (4 atoms): 12 s on 8 vCPUs (AMD EPYC).", "ωB97M-V single point of a molecule in our DFT code, with a search for lower electronic states (4 atoms): 27 s on 8 vCPUs (AMD EPYC)."]}